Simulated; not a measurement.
{"material": "Cu(001) on Ta-ended Ta₂N(0001) (ε-Fe₂N structure)", "family": "metal films on conducting carbides and nitrides", "design": {"metal": "Cu(001)", "substrate": "Ta2N(0001):Ta"}, "interface": "Cu(001) on Ta-ended Ta₂N(0001) (ε-Fe₂N structure)", "metal_structure": "fcc", "model": "A clean film on a clean face, at 0 K. It is strained to a common cell with at least six of its atoms to a layer, and never to a smaller one or a multiple of that, even where the two lattices match, so it usually meets the face at many different sites. The work of adhesion is the work to part them, or twice the metal's surface energy if that is less. The contact angle follows from it by the Young–Dupré equation.", "method": "r²SCAN+rVV10 with PAW at 450 eV, in the DFT code. The learned potential PET-MAD searched for the face's reconstruction and the film's placing, and DFT relaxed the lowest that it found, with the ceramic's lower half held and the film's outer layers rigid. There is no dipole correction. Each material's crystal and surface energy, and an insulator's band edges, were calculated once beforehand, and aren't among this design's timed runs.", "check_against_measurements": {"summary": "The work of adhesion was compared with published wetting, mostly read at second hand (Samsonov 1980, Xiao 1996, Nicholas 1998, Frage 2002, and others). Nearly all is of liquid drops, whose works were divided by 0.78, the median ratio of the liquids' measured tensions to the calculated surface energies. Only six pairs on these crystals were scored, too few for a verdict. Changes between Ag, Cu, Co and Ni on TiN were 0.89 J/m² off, against 1.68 for predicting none. The one change of substrate was 2.7 J/m² off, against a single doubtful angle for Co on ZrN, so the least change is supported only for a change of metal. On TiN and TiC, Ag, Cu, Co and Sn came out 0.5 to 1.2 J/m² too high. Pairs that reacted in the laboratory or were disputed were left out, though some are allowed here, such as Co on TiC. The angle was not scored, and the height is unchecked. Those six are all on the rock salt structure. Two that were found later, Cu on Mo₂C and Ag on Ti₂SnC, were missed by 0.1 and 0.2 J/m². The second was calculated to wet fully, so its value is just twice silver's surface energy. The other structures are unchecked, as are films of Sb, Bi and compounds.", "properties": {"work of adhesion": {"bar": "missed, with an error in a change of 1.30 J/m² where at most 0.45 was allowed, on 4 independent changes where 8 were needed", "least_change_taken_as_resolved": "1.5 J/m²"}}}, "warnings": ["This face's ending names its highest atoms, or an ionic crystal's highest cation, which needn't make up its whole outer plane."], "work_of_adhesion_J_per_m2": 4.04, "work_to_part_J_per_m2": 4.41, "work_to_part_before_sides_relax_J_per_m2": 4.75, "work_to_part_by_PET_MAD_J_per_m2": 3.92, "given_back_as_sides_relax_J_per_m2": {"film": 0.24, "ceramic": 0.1}, "contact_angle_degrees": 0, "metal_surface_energy_J_per_m2": 2.02, "ceramic_surface_energy_mean_of_both_faces_J_per_m2": 3.24, "first_layer_above_highest_ceramic_atom_angstrom": 1.99, "first_layer_to_nearest_ceramic_atom": {"Cu–Ta": {"least_angstrom": 2.49, "mean_angstrom": 2.61, "film_atoms": 15, "film_atoms_near_the_least": 15, "near_means_within_angstrom": 0.35}, "Cu–N": {"least_angstrom": 3.41, "mean_angstrom": 3.84, "film_atoms": 15, "film_atoms_near_the_least": 7, "near_means_within_angstrom": 0.35}}, "in_the_top_angstrom_of_a_cell_of_the_bare_face": "3 Ta", "area_angstrom2": 96.5, "film_principal_strains": [0.0271, -0.0117], "angle_as_laid_between_film_shortest_in_plane_bond_and_face_shortest_repeat_degrees": 13.9, "k_mesh": [3, 3, 1], "crystals": ["Ta₂N is indexed in P-31m, with a = 5.279 Å, c = 4.921 Å, as DFT relaxed it. It started from the Materials Project's entry mp-1079438, which PET-MAD relaxed first."], "structure_relaxed_by_PET_MAD": {"cell_angstrom": [[10.558, 0.0, 0.0], [5.279, 9.143, 0.0], [0.0, 0.0, 26.889]], "elements": ["Ta", "Ta", "Ta", "Ta", "Ta", "Ta", "Ta", "Ta", "Ta", "Ta", "Ta", "Ta", "N", "N", "N", "N", "Ta", "Ta", "Ta", "Ta", "Ta", "Ta", "Ta", "Ta", "Ta", "Ta", "Ta", "Ta", "N", "N", "N", "N", "N", "N", "N", "N", "Ta", "Ta", "Ta", "Ta", "Ta", "Ta", "Ta", "Ta", "Ta", "Ta", "Ta", "Ta", "N", "N", "N", "N", "Ta", "Ta", "Ta", "Ta", "Ta", "Ta", "Ta", "Ta", "Ta", "Ta", "Ta", "Ta", "N", "N", "N", "N", "N", "N", "N", "N", "Cu", "Cu", "Cu", "Cu", "Cu", "Cu", "Cu", "Cu", "Cu", "Cu", "Cu", "Cu", "Cu", "Cu", "Cu", "Cu", "Cu", "Cu", "Cu", "Cu", "Cu", "Cu", "Cu", "Cu", "Cu", "Cu", "Cu", "Cu", "Cu", "Cu", "Cu", "Cu", "Cu", "Cu", "Cu", "Cu", "Cu", "Cu", "Cu", "Cu", "Cu", "Cu", "Cu", "Cu", "Cu", "Cu", "Cu", "Cu", "Cu", "Cu", "Cu", "Cu", "Cu", "Cu", "Cu", "Cu", "Cu", "Cu", "Cu", "Cu"], "positions_angstrom": [[6.913, 5.987, 13.798], [4.059, 1.483, 13.761], [12.416, 6.251, 13.736], [9.737, 1.596, 13.852], [9.341, 7.674, 13.765], [7.141, 2.904, 13.738], [4.457, 7.561, 13.852], [1.632, 3.168, 13.8], [1.618, 0.004, 13.958], [4.498, 4.363, 13.76], [7.058, 0.006, 13.836], [9.776, 4.79, 13.763], [10.516, 9.147, 12.675], [7.952, 4.529, 12.588], [5.239, 9.148, 12.579], [2.672, 4.622, 12.59], [6.179, 7.634, 11.41], [3.503, 3.096, 11.341], [11.394, 7.64, 11.405], [8.814, 3.044, 11.349], [8.782, 6.053, 11.337], [6.114, 1.512, 11.403], [14.09, 6.106, 11.346], [11.454, 1.516, 11.405], [3.538, 0.002, 11.321], [6.198, 4.56, 11.344], [8.775, 0.004, 11.421], [11.478, 4.588, 11.344], [7.911, 7.611, 10.106], [5.278, 3.044, 10.108], [13.178, 7.636, 10.123], [10.578, 3.044, 10.117], [5.299, 6.107, 10.119], [2.633, 1.539, 10.108], [10.559, 6.106, 10.108], [7.9, 1.514, 10.124], [7.039, 6.095, 8.859], [4.4, 1.523, 8.859], [12.318, 6.095, 8.859], [9.678, 1.523, 8.859], [9.678, 7.62, 8.859], [7.039, 3.049, 8.859], [4.4, 7.62, 8.859], [1.76, 3.049, 8.859], [1.759, 0.0, 8.859], [4.398, 4.572, 8.859], [7.038, 0.0, 8.859], [9.677, 4.572, 8.859], [10.558, 9.143, 7.675], [7.919, 4.571, 7.675], [5.279, 9.143, 7.675], [2.64, 4.571, 7.675], [6.182, 7.578, 6.427], [3.543, 3.007, 6.427], [11.461, 7.578, 6.427], [8.822, 3.007, 6.427], [8.822, 6.136, 6.427], [6.182, 1.564, 6.427], [3.543, 6.136, 6.427], [0.903, 1.564, 6.427], [8.752, 9.143, 6.427], [6.113, 4.572, 6.427], [14.032, 9.143, 6.427], [11.392, 4.572, 6.427], [7.919, 7.62, 5.5], [5.28, 3.048, 5.5], [13.198, 7.62, 5.5], [10.558, 3.048, 5.5], [5.279, 6.095, 5.5], [2.64, 1.524, 5.5], [10.558, 6.095, 5.5], [7.919, 1.524, 5.5], [18.677, 1.756, 15.968], [12.001, 1.7, 15.995], [20.611, 3.355, 15.924], [15.935, 2.143, 15.818], [13.841, 3.496, 15.952], [11.93, 4.968, 15.924], [17.203, 4.178, 15.924], [15.333, 5.794, 15.922], [13.399, 7.385, 15.969], [19.116, 5.647, 15.951], [17.284, 7.449, 15.995], [10.063, 0.001, 15.991], [21.208, 6.996, 15.823], [14.023, 0.008, 15.993], [16.919, -0.004, 16.239], [8.337, -0.0, 17.813], [11.975, 0.001, 17.802], [10.114, 1.769, 17.8], [15.409, 0.002, 17.971], [13.779, 1.827, 17.779], [11.935, 3.518, 17.826], [17.18, 1.887, 17.891], [15.495, 3.752, 17.776], [13.649, 5.458, 17.745], [18.925, 3.685, 17.744], [17.214, 5.629, 17.826], [15.394, 7.377, 17.8], [20.772, 5.391, 17.775], [19.061, 7.319, 17.776], [22.458, 7.256, 17.891], [18.961, 1.831, 19.608], [11.922, 1.831, 19.608], [20.72, 3.66, 19.608], [15.442, 1.831, 19.608], [13.682, 3.66, 19.608], [11.922, 5.488, 19.608], [17.201, 3.66, 19.608], [15.442, 5.488, 19.608], [13.682, 7.317, 19.608], [18.961, 5.488, 19.608], [17.201, 7.317, 19.608], [10.163, 0.002, 19.608], [20.72, 7.317, 19.608], [13.682, 0.002, 19.608], [17.201, 0.002, 19.608], [8.403, 0.002, 21.388], [11.922, 0.002, 21.388], [10.163, 1.831, 21.388], [15.442, 0.002, 21.388], [13.682, 1.831, 21.388], [11.922, 3.659, 21.388], [17.201, 1.831, 21.388], [15.442, 3.659, 21.388], [13.682, 5.488, 21.388], [18.961, 3.659, 21.388], [17.201, 5.488, 21.388], [15.442, 7.317, 21.388], [20.72, 5.488, 21.388], [18.961, 7.317, 21.388], [22.48, 7.317, 21.388]]}, "structure_relaxed_by_DFT": {"cell_angstrom": [[10.558, 0.0, 0.0], [5.279, 9.143, 0.0], [0.0, 0.0, 26.889]], "elements": ["Ta", "Ta", "Ta", "Ta", "Ta", "Ta", "Ta", "Ta", "Ta", "Ta", "Ta", "Ta", "N", "N", "N", "N", "Ta", "Ta", "Ta", "Ta", "Ta", "Ta", "Ta", "Ta", "Ta", "Ta", "Ta", "Ta", "N", "N", "N", "N", "N", "N", "N", "N", "Ta", "Ta", "Ta", "Ta", "Ta", "Ta", "Ta", "Ta", "Ta", "Ta", "Ta", "Ta", "N", "N", "N", "N", "Ta", "Ta", "Ta", "Ta", "Ta", "Ta", "Ta", "Ta", "Ta", "Ta", "Ta", "Ta", "N", "N", "N", "N", "N", "N", "N", "N", "Cu", "Cu", "Cu", "Cu", "Cu", "Cu", "Cu", "Cu", "Cu", "Cu", "Cu", "Cu", "Cu", "Cu", "Cu", "Cu", "Cu", "Cu", "Cu", "Cu", "Cu", "Cu", "Cu", "Cu", "Cu", "Cu", "Cu", "Cu", "Cu", "Cu", "Cu", "Cu", "Cu", "Cu", "Cu", "Cu", "Cu", "Cu", "Cu", "Cu", "Cu", "Cu", "Cu", "Cu", "Cu", "Cu", "Cu", "Cu", "Cu", "Cu", "Cu", "Cu", "Cu", "Cu", "Cu", "Cu", "Cu", "Cu", "Cu", "Cu"], "positions_angstrom": [[6.9, 5.993, 13.758], [4.057, 1.493, 13.728], [12.42, 6.261, 13.716], [9.73, 1.597, 13.808], [9.335, 7.653, 13.729], [7.14, 2.884, 13.716], [4.451, 7.548, 13.808], [1.621, 3.152, 13.758], [1.63, 0.002, 13.926], [4.503, 4.353, 13.749], [7.1, 0.001, 13.791], [9.782, 4.793, 13.748], [10.514, 9.144, 12.656], [7.944, 4.531, 12.583], [5.26, 9.144, 12.566], [2.665, 4.613, 12.582], [6.184, 7.611, 11.397], [3.514, 3.08, 11.337], [11.402, 7.622, 11.399], [8.819, 3.039, 11.356], [8.793, 6.064, 11.336], [6.123, 1.522, 11.398], [14.098, 6.105, 11.356], [11.463, 1.533, 11.396], [3.512, 0.001, 11.329], [6.18, 4.554, 11.342], [8.779, 0.0, 11.407], [11.458, 4.59, 11.342], [7.91, 7.611, 10.107], [5.281, 3.04, 10.105], [13.184, 7.63, 10.136], [10.573, 3.035, 10.119], [5.294, 6.109, 10.119], [2.63, 1.533, 10.107], [10.56, 6.104, 10.105], [7.905, 1.514, 10.136], [7.039, 6.095, 8.859], [4.4, 1.523, 8.859], [12.318, 6.095, 8.859], [9.678, 1.523, 8.859], [9.678, 7.62, 8.859], [7.039, 3.049, 8.859], [4.4, 7.62, 8.859], [1.76, 3.049, 8.859], [1.759, 0.0, 8.859], [4.398, 4.572, 8.859], [7.038, 0.0, 8.859], [9.677, 4.572, 8.859], [10.558, 9.143, 7.675], [7.919, 4.571, 7.675], [5.279, 9.143, 7.675], [2.64, 4.571, 7.675], [6.182, 7.578, 6.427], [3.543, 3.007, 6.427], [11.461, 7.578, 6.427], [8.822, 3.007, 6.427], [8.822, 6.136, 6.427], [6.182, 1.564, 6.427], [3.543, 6.136, 6.427], [0.903, 1.564, 6.427], [8.752, 9.143, 6.427], [6.113, 4.572, 6.427], [14.032, 9.143, 6.427], [11.392, 4.572, 6.427], [7.919, 7.62, 5.5], [5.28, 3.048, 5.5], [13.198, 7.62, 5.5], [10.558, 3.048, 5.5], [5.279, 6.095, 5.5], [2.64, 1.524, 5.5], [10.558, 6.095, 5.5], [7.919, 1.524, 5.5], [18.67, 1.77, 15.934], [11.988, 1.692, 15.958], [20.603, 3.357, 15.887], [15.902, 2.13, 15.8], [13.823, 3.494, 15.903], [11.902, 4.979, 15.867], [17.18, 4.166, 15.867], [15.324, 5.789, 15.888], [13.39, 7.376, 15.934], [19.102, 5.651, 15.903], [17.268, 7.455, 15.958], [10.046, 0.001, 15.944], [21.182, 7.015, 15.799], [14.012, 0.002, 15.937], [16.919, 0.001, 16.164], [8.338, 0.001, 17.76], [11.955, 0.001, 17.757], [10.116, 1.778, 17.75], [15.408, 0.001, 17.897], [13.767, 1.826, 17.723], [11.925, 3.532, 17.768], [17.172, 1.875, 17.838], [15.488, 3.747, 17.725], [13.63, 5.45, 17.684], [18.909, 3.695, 17.684], [17.204, 5.614, 17.768], [15.395, 7.368, 17.75], [20.766, 5.399, 17.725], [19.046, 7.32, 17.723], [22.451, 7.271, 17.838], [18.955, 1.83, 19.535], [11.917, 1.83, 19.535], [20.715, 3.658, 19.535], [15.436, 1.83, 19.535], [13.676, 3.658, 19.535], [11.917, 5.487, 19.535], [17.196, 3.658, 19.535], [15.436, 5.487, 19.535], [13.676, 7.316, 19.535], [18.955, 5.487, 19.535], [17.196, 7.316, 19.535], [10.157, 0.001, 19.535], [20.715, 7.316, 19.535], [13.676, 0.001, 19.535], [17.196, 0.001, 19.535], [8.397, 0.001, 21.316], [11.917, 0.001, 21.316], [10.157, 1.83, 21.316], [15.436, 0.001, 21.316], [13.676, 1.83, 21.316], [11.917, 3.658, 21.316], [17.196, 1.83, 21.316], [15.436, 3.658, 21.316], [13.676, 5.487, 21.316], [18.955, 3.658, 21.316], [17.196, 5.487, 21.316], [15.436, 7.316, 21.316], [20.715, 5.487, 21.316], [18.955, 7.316, 21.316], [22.475, 7.316, 21.316]]}, "work_of_adhesion_is_capped": "The calculated work to part is larger than the metal's own work of cohesion, so the work of adhesion is the latter. The work to part is the interface's, and a margin of under about 0.1 J/m² doesn't settle which would break first.", "run_times": ["search of a film's placings with PET-MAD (132 atoms): 150 s on 16 vCPUs (AMD EPYC).", "r²SCAN+rVV10 relaxation of a slab, 5 runs (60 to 132 atoms): 54 to 656 s each on 16 vCPUs (AMD EPYC, Intel Xeon)."]}